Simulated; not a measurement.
{"formula": "SiTe", "space_group": "Cmc2_1", "property": "electronic permittivity and Born charges", "method": {"name": "HSE06 perturbation theory, with the ions held, on the structure from r²SCAN+rVV10", "program": "dft", "known_error": "In our tests of HSE06 on 19 crystals without moments, the electronic permittivity was typically 2% from the measured one, and at worst 35% too low."}, "notes": ["Those differ slightly, which adds to the error of any difference between the runs, and can by itself fail a check.", "The indices and the reflectance, at normal incidence, hold well below the gap and above the vibrations, and the polarisability is by Clausius and Mossotti's relation. A single permittivity is a mean over directions, and the single index and the reflectance follow from the mean electronic permittivity. The principal indices are listed lowest first, and the birefringence is their spread.", "Tensors have x along a and y in the plane of a and b, and a Born tensor is that of the atom at its site's listed position, with a row for each direction of the field.", "The structure's stability wasn't tested in HSE06.", "The values leave out spin–orbit coupling.", "The remaining notes are on the crystal's structure and ground state.", "Without spin–orbit coupling, a narrow gap in r²SCAN+rVV10 of a compound of Sb, Te, Hg or Tl can be too wide as well as too narrow."], "caution": "Some of these results are doubtful; see the notes after them.", "structure": {"cell": {"a": 3.839, "b": 14.69, "c": 4.066}, "sites": [["Si", "4a", 0, 0.0414, 0], ["Te", "4a", 0, 0.3496, 0.3936]], "relaxed_in": "r²SCAN+rVV10", "starting_structure": "a calculated one from the Alexandria database"}, "values": {"electronic_permittivity": 9.71, "refractive_index": 3.12, "principal_refractive_indices": [2.894, 3.074, 3.361], "birefringence": 0.466, "reflectance_below_the_gap": 0.264, "electronic_polarisability_Å3_per_formula_unit": 10.2, "electronic_permittivity_tensor": [[11.3, 0, 0], [0, 8.38, 0], [0, 0, 9.45]], "born_charges_e": [{"site": "Si", "mean": 1.14, "tensor": [[2.03, 0, 0], [0, 0.58, -0.51], [0, -0.41, 0.82]]}, {"site": "Te", "mean": -1.14, "tensor": [[-2.03, 0, 0], [0, -0.58, 0.19], [0, 0.2, -0.82]]}]}, "ground_state": {"method": "r²SCAN+rVV10", "program": "dft", "energy_above_hull_meV_per_atom": 58, "magnetic_order": "none"}, "notes_on_the_results": {"notes": ["The field's first k-mesh was too coarse, so HSE06's response is from a finer one.", "Light that passes straight through the layers has indices of 3.074 and 3.361, which differ by 0.286.", "Where the gap without exact exchange is narrow or closed, as it is here, HSE06's electronic permittivity can be far off.", "The remaining notes are on the crystal's structure and ground state.", "The crystal's relaxation began in space group P2_1 with 4 atoms in the primitive cell, and ended within 0.03 Å of the higher symmetry of space group Cmc2_1."]}, "run_times": {"this_property": ["HSE06 single point (4 atoms, 72 k-points): 12 s on 16 vCPUs (AMD EPYC).", "HSE06 DFPT permittivity and Born charges with their ground state (4 atoms, 72 k-points): 6.2 min on 16 vCPUs (AMD EPYC).", "r²SCAN DFPT permittivity and Born charges with their ground state (4 atoms, 72 k-points): 57 s on 4 vCPUs (AMD EPYC).", "r²SCAN DFPT permittivity and Born charges with their ground state (4 atoms, 336 k-points, further k-points of its own for the field's response): 28 s on 16 vCPUs (AMD EPYC).", "HSE06 DFPT permittivity and Born charges with their ground state (4 atoms, 324 k-points, further k-points of its own for the field's response): 2.6 min on 32 vCPUs (AMD EPYC).", "Together these used 3.3 vCPU-hours."]}}